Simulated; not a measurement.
{"formula": "Mn5Si", "space_group": "Cmmm", "property": "surface energy and work function", "of": {"face": "(0 1 0)", "terminations": ["2 Mn, with 2 Mn at 1.87 Å and Si at 3.53 Å beneath it as cut", "Mn, with Si at 0.14 Å beneath it as cut"]}, "method": {"name": "r²SCAN on a slab", "program": "dft", "known_error": "In our r²SCAN tests on four faces of Fe and Ni, work functions were 0.25 to 1.0 eV too low, and Fe's mean surface energy matched measurement; other magnets' are untested."}, "notes": ["The slab was started in the crystal's magnetic order, and no other was tried at the face.", "The surface stress is rough: in our test on one face of a metal, it went from 0.8 to 1.9 N/m with the mesh and the thickness.", "The moments are sizes, for each element's outermost atoms, however deep those lie. Each is within a sphere whose radius is about 0.4 of its atom's shortest bond, so a change in that bond at the face changes the value by that alone.", "The slab's two sides differ, so its energy and stress are their means, and any pair of numbers is in the order of the terminations.", "The slab is bare and stoichiometric. A learned potential (PET-OMat) chose its cut and starting positions, from which r²SCAN relaxed it, with its middle held. A reconstruction may have been missed, and no other thickness was tried.", "The remaining notes are on the crystal's structure and ground state.", "r²SCAN can give a metal moments that are too large, or that the real one lacks, and can choose the wrong order.", "r²SCAN's large moments on Mn made several metals' volumes over 5% too large in our tests."], "caution": "The crystal's structure or ground state is in some doubt; see the notes after the results.", "structure": {"cell": {"a": 3.837, "b": 10.786, "c": 3.827}, "sites": [["Mn", "2a", 0, 0, 0], ["Mn", "4i", 0, 0.3375, 0], ["Mn", "4j", 0, 0.1643, 0.5], ["Si", "2c", 0.5, 0, 0.5]], "relaxed_in": "r²SCAN", "starting_structure": "a guess, made by putting other elements into a known structure and scaling its cell", "slab": {"atoms": 18, "thickness_A": 16.2, "surface_cell": {"a": 3.83, "b": 3.84, "gamma": 90.0}}}, "values": {"mean_surface_energy_J_per_m2": 1.77, "work_function_eV": [3.97, 3.8], "mean_tensile_surface_stress_averaged_over_directions_N_per_m": 0.8, "outer_atoms_move_out_from_slab_middle_A": [{"Mn": -0.1}, {"Mn": 0.11}], "moment_within_spheres_of_topmost_atoms_μB": [{"Mn": 3.96}, {"Mn": 3.96}], "their_moment_within_spheres_in_the_crystal_μB": [{"Mn": 3.58}, {"Mn": 3.09}]}, "ground_state": {"method": "r²SCAN", "program": "dft", "energy_above_hull_meV_per_atom": 44, "magnetic_order": "ferrimagnetic", "kind_of_order_is_decided_in_this_method": false}, "notes_on_the_results": {"notes": ["The cut breaks 27.2 Mn–Mn (2.58 Å) and 27.2 Mn–Si (2.67 to 2.68 Å) bonds per nm², for the two new faces together.", "Another cut of this face gives 1.86 J/m², as the mean of its two sides.", "The remaining notes are on the crystal's structure and ground state.", "The magnetic order is undecided, since most of the net moment is that of Mn spins, alone or in chains or layers, on which the other spins' couplings largely cancel, and no order was obtained that differs only in that these alternate.", "A non-collinear magnetic order, of which none was calculated, is likely to be lower.", "In its magnetic order, a distortion shifts atoms by up to 0.09 Å, which is averaged out in the structure that is given."]}, "run_times": {"this_property": ["The learned potential PET-OMat, first guess at the structure, which DFT may not use (6 atoms): 7 s on 4 vCPUs (AMD EPYC).", "The learned potential PET-OMat, screening and relaxations of candidate slabs, 3 runs (at most 96 atoms): from 53 s (1 face) to 3.4 min (13 faces) on 16 vCPUs (AMD EPYC), summing to 5.2 min.", "r²SCAN relaxation in a fixed cell, 5 runs (spin-polarised, cell with vacuum): from 1.8 min (18 atoms, 70 k-points, 7 steps) to 7.4 min (36 atoms, 40 k-points, 6 steps) on 16 vCPUs (Intel Xeon), summing to 19 min.", "r²SCAN single point, 9 runs (spin-polarised): from 41 s (6 atoms, 2,700 k-points) to 3.2 min (36 atoms, 75 k-points, cell with vacuum) on 16 vCPUs, summing to 15 min.", "Together these used 10 vCPU-hours.", "These runs were for 5 cuts of its faces together."]}}